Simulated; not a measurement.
{"formula": "Y3Ag2Al7", "space_group": "R-3m", "property": "vacancy", "of": {"defect": "Al vacancy", "site": ["Al", "18h", 0.1631, 0.8369, 0.2501], "ends_as": "Ag on Al's site beside a vacancy of Ag", "charge": 0}, "method": {"name": "r²SCAN supercell, relaxed in a fixed cell", "program": "dft", "known_error": "In 25 pure metals the vacancy's energy was 0.3 eV from the measured one on average and up to 1.1 eV off; no alloy or metallic compound was checked, and of magnetic compounds only two oxides, whose O vacancies were 0.3 and 0.9 eV too high."}, "notes": ["It is in a supercell of 48 atoms that repeats every 10.8 Å.", "In the compound the chemical potential of Al is at most its element's, and wherever it is lower, the vacancy costs less by as much.", "An element's sites are numbered in the order in which the structure lists them."], "values": {"formation_energy_with_its_atom_put_in_its_element_eV": 1.42, "the_same_with_no_atom_moved_eV": 2.12, "element_as": "fcc Al (space group Fm-3m)", "change_of_net_moment_muB": 0.0}, "structure": {"cell": {"a": 5.536, "c": 26.249}, "sites": [["Y", "3a", 0, 0, 0], ["Y", "6c", 0, 0, 0.1423], ["Ag", "6c", 0, 0, 0.3356], ["Al", "3b", 0, 0, 0.5], ["Al", "18h", 0.1631, 0.8369, 0.2501]], "relaxed_in": "r²SCAN", "starting_structure": "a calculated one from the Materials Cloud three-dimensional crystals database, as copied in the data set Massive Atomic Diversity"}, "ground_state": {"method": "r²SCAN", "program": "dft", "energy_above_hull_meV_per_atom": 0, "magnetic_order": "none"}, "notes_on_the_results": {"notes": ["Of the sites that DFT relaxed, the cheapest is Al2. The energy with no atom moved is rough, since it adds the gain by relaxing as found on the relaxation's coarser k-points.", "Relaxing moves the nearest atoms: 2 Ag by between 2.59 Å inwards and 0.06 Å outwards; 5 Al by 0.05 Å inwards on average; 2 Y by 0.01 Å outwards. One Ag atom moves into the empty site and leaves its own, so the defect is an antisite beside a vacancy of Ag. The distances that shorten by 0.4 Å or more, to under 3.6 Å, are 2 Ag–Y from 4.87 to 3.20 Å, 1 Ag–Y from 5.90 to 3.36 Å, 1 Ag–Al from 4.32 to 2.69 Å and 2 Ag–Al from 4.71 to 2.71 Å.", "The final run's finer k-points raised the vacancy's energy by 0.16 eV, which is included. A learned potential (PET-OMat) gave DFT its first guesses. It also pushed the atoms around this vacancy to look for other minima, and the lowest that it reached in that way led DFT to the form that counts. Such a search can miss a still lower one. Also relaxed: Al2 from its first guess, 0.60 eV higher (its largest move is Ag's 0.10 Å); Al1, 0.74 eV higher (its largest move is Al's 0.08 Å). That comparison is only on the relaxation's coarser k-points."]}, "run_times": {"this_property": ["The learned potential PET-OMat, relaxations of a supercell with a vacancy (47 atoms, 2 defect positions): 26 s on 16 vCPUs (AMD EPYC).", "r²SCAN relaxation in a fixed cell, 4 runs (16 k-points): from 11 s (47 atoms, 4 steps) to 37 s (48 atoms, 4 steps) on 16 vCPUs (AMD EPYC), summing to 1.9 min.", "r²SCAN single point, 9 runs: from 12 s (12 atoms, 784 k-points) to 2.2 min (47 atoms, 196 k-points) on 16 vCPUs (AMD EPYC), summing to 6.4 min.", "r²SCAN single point, 2 runs: 7 s (12 atoms, 64 k-points) and 25 s (47 atoms, 16 k-points) on 4 vCPUs (AMD EPYC).", "Together these used 2.4 vCPU-hours.", "Its runs, timed or not, include those on the perfect crystal, but not any shared ones behind its element's energy."]}}